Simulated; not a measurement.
{"formula": "C4H10Cl2S2Zn", "space_group": "P2_1/c", "property": "refractive index and optical absorption", "method": {"name": "r²SCAN+rVV10 by independent particles, moved to HSE06's gap, without excitons, local fields, phonons or spin–orbit coupling", "program": "dft", "known_error": "In our tests on three crystals of molecules or rare-gas atoms the refractive index was 6 to 9% too high, partly because their relaxed cells are denser than the measured ones."}, "notes": ["The onsets rest on HSE06's gap, which is too narrow in such crystals, and leave out excitons, which lower a real edge and so take back much of that error, or reverse it. In our two tests, that gap lay 0.3 and 0.4 eV above the measured edge of absorption.", "Coordinates of k are in the reciprocal axes of the conventional cell.", "The remaining notes are on the crystal's structure and ground state.", "In a crystal of molecules, the gap in r²SCAN+rVV10 was typically 35 to 45% narrower than by G₀W₀ in our tests."], "structure": {"cell": {"a": 7.18, "b": 17.217, "c": 8.995, "beta": 124.48}, "sites": [["Zn", "4e", 0.1549, 0.1076, 0.1517], ["C", "4e", 0.3242, 0.6326, 0.1821], ["C", "4e", 0.3362, 0.6468, 0.0212], ["C", "4e", 0.3816, 0.2213, 0.8425], ["C", "4e", 0.4585, 0.0244, 0.7322], ["H", "4e", 0.1583, 0.6095, 0.1374], ["H", "4e", 0.2088, 0.6896, 0.9324], ["H", "4e", 0.2347, 0.1938, 0.8271], ["H", "4e", 0.3003, 0.5943, 0.9411], ["H", "4e", 0.3041, 0.0454, 0.7146], ["H", "4e", 0.3474, 0.6867, 0.2539], ["H", "4e", 0.3618, 0.2226, 0.7134], ["H", "4e", 0.4336, 0.0172, 0.6018], ["H", "4e", 0.4014, 0.5641, 0.684], ["H", "4e", 0.4645, 0.6903, 0.5584], ["S", "4e", 0.3948, 0.182, 0.4261], ["S", "4e", 0.4662, 0.0667, 0.1477], ["Cl", "4e", 0.0087, 0.0117, 0.2177], ["Cl", "4e", 0.0617, 0.6923, 0.5625]], "relaxed_in": "r²SCAN+rVV10", "starting_structure": "a measured one from the Crystallography Open Database"}, "values": {"refractive_index_at_long_wavelengths": 1.72, "electronic_permittivity": 2.96, "refractive_index_at_589_nm": 1.74, "refractive_index_at_589_nm_by_polarisation": {"at 4° from c": 1.71, "nearly perpendicular to the bc plane": 1.74, "along b": 1.78}, "birefringence_at_long_wavelengths": 0.064, "birefringence_at_589_nm": 0.067, "abbe_number": 44, "onset_of_direct_absorption_at_1_per_μm_eV": 6.1, "onset_above_band_gap_eV": 0.04, "onset_of_direct_absorption_at_10_per_μm_eV": 6.5, "direct_absorption_at_589_nm_per_μm": 0, "efficiency_of_an_ideal_solar_cell_0.5_μm_thick_by_direct_absorption_percent": 0.0}, "ground_state": {"method": "r²SCAN+rVV10", "program": "dft", "energy_above_hull_meV_per_atom": 27, "magnetic_order": "none"}, "notes_on_the_results": {"notes": ["Every transition is moved up by 0.95 eV, which makes the least direct gap 6.10 eV, as in HSE06. The band gap in HSE06 is 6.06 eV, and without phonons nothing is absorbed between the two.", "The transition across r²SCAN+rVV10's least direct gap, at the zone-boundary point k = (0, 0.5, 0), is weak: its Kane energy 2|p|²/m is 0.17 eV, as a mean over polarisations. Several states lie at each end, and the Kane energy is summed over those at one end. The first transition at that point whose mean Kane energy is 1 eV or more lies 0.34 eV higher.", "Some polarisation reaches 1 per μm at 6.10 eV, and at 6.31 eV all of them do, a spread of 0.21 eV. The first polarisation lies along c and the last perpendicular to the bc plane, 89° apart.", "Up to 13 eV, the mean ε₂, smoothed by 0.1 eV, has peaks of 2.4 at 7.1 eV, 3.9 at 8.8 eV and 4.1 at 11.9 eV."]}, "run_times": {"this_property": ["HSE06 single point with band energies (76 atoms, 6 k-points, bands at 7 k-points): 20 s on 32 vCPUs (AMD EPYC).", "r²SCAN+rVV10 single point with independent-particle optics (76 atoms, 20 k-points, 333 bands, k·p interpolation between the k-points): 76 s on 16 vCPUs (Intel Xeon).", "r²SCAN+rVV10 single point with independent-particle optics (76 atoms, 20 k-points, 1 k-point for the optics, 133 empty bands): 51 s on 16 vCPUs (Intel Xeon).", "Together these used 45 vCPU-minutes."]}}